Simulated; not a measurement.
{"formula": "Hf6Co2Ir", "space_group": "Immm", "property": "relaxed structure and formation energy", "method": {"name": "r²SCAN", "program": "our DFT code", "known_error": "On alloys and other crystals with few anions or none in our tests, it missed measured formation enthalpies by 0.05 eV per atom and volumes by 1.5% on average. Its competing phases and elements may have used any of our builds. Put on one zero, their energies agreed within 0.13 meV per atom in nine of ten, but about one magnetic run in fifty ended in another state."}, "notes": ["A learned potential took the relaxation's first steps, and DFT finished it. No distortion of lower symmetry was looked for, except any that an order of spins or orbitals brings, so the crystal may be unstable against one.", "The values with spin–orbit coupling rest on a further run, with no atom moved. All the others leave it out. In our tests on six compounds, our DFT code and VASP differed by 0.01 eV per atom on average in the coupling's effect on the formation energy.", "The hull is built from a list of measured and predicted phases of these elements, in the same method. Most of those were relaxed by a learned potential and then loosely by DFT, which in a few left the potential's cell as it was.", "In our tests the cohesive energies of 22 transition metals missed by 0.4 eV per atom on average, and a compound carries its elements' errors in proportion.", "The states at the Fermi level are averaged over about 0.1 eV.", "A label such as Hf1 counts that element's sites, in the structure's order.", "The formation energy is relative to hcp Hf, ferromagnetic fcc Co (lower in r²SCAN than its usual form) and fcc Ir.", "Our list of phases has no other structure of this formula, so none was compared.", "r²SCAN puts the magnetic metals Cr, Fe and Co too low in energy beside many of their compounds, so one that has been made can seem unstable, most of all where that element is among its competing phases. In our tests, the formation energies of CoSb, Co₂P, Zr₂Co, HfCo₂, FeGe, FeSi and Cr₃Si lay about 0.1 to 0.2 eV per atom above measured ones, but those of Pt's alloys with Cr or Fe (CrPt₃, FePt, FePt₃ and Fe₃Pt) lay about as far below."], "structure": {"cell": {"a": 8.471, "b": 8.528, "c": 9.131}, "sites": [["Hf", "8l", 0, 0.3055, 0.2346], ["Hf", "8m", 0.2, 0, 0.1696], ["Hf", "8n", 0.2954, 0.3159, 0], ["Co", "4g", 0, 0.1554, 0], ["Co", "4i", 0, 0, 0.3651], ["Ir", "2b", 0, 0.5, 0.5], ["Ir", "2d", 0.5, 0, 0.5]], "relaxed_in": "r²SCAN", "before_relaxation": {"source": "a calculated one from the Alexandria database", "space_group": "Immm", "cell": {"a": 8.474, "b": 8.552, "c": 9.206}, "sites": [["Hf", "8l", 0, 0.3063, 0.2359], ["Hf", "8m", 0.1999, 0, 0.1696], ["Hf", "8n", 0.2943, 0.3152, 0], ["Co", "4g", 0, 0.1553, 0], ["Co", "4i", 0, 0, 0.3662], ["Ir", "2b", 0, 0.5, 0.5], ["Ir", "2d", 0.5, 0, 0.5]]}}, "values": {"formation_energy_eV_per_atom": -0.399, "energy_above_hull_meV_per_atom": 55, "cohesive_energy_eV_per_atom": 6.48, "band_gap_eV": 0.0, "states_at_fermi_level_per_eV_per_atom": 0.76, "unenhanced_sommerfeld_coefficient_mJ_per_K2_per_mol_of_atoms": 1.78, "density_g_per_cm3": 13.91, "volume_Å3_per_atom": 18.32, "magnetic_order": "none", "formation_energy_with_spin_orbit_eV_per_atom": -0.411, "band_gap_with_spin_orbit_eV": 0.0, "states_at_fermi_level_with_spin_orbit_per_eV_per_atom": 0.75, "dimensions_of_bonding": 3, "is_polar": false, "nearest_neighbours_Å": {"Hf–Co": 2.46, "Hf–Ir": 2.71}, "neighbours": {"Hf1": "2 Co at 2.50 and 2.87 Å, 2 Ir at 2.71 and 2.94 Å and 9 Hf at 3.15 to 3.32 Å", "Hf2": "3 Co (1 at 2.46 and 2 at 2.65 Å), 1 Ir at 2.98 Å and 10 Hf at 3.10 to 3.40 Å", "Hf3": "3 Co (2 at 2.64 and 1 at 2.85 Å), 2 Ir at 2.95 and 3.20 Å and 10 Hf at 3.14 to 3.47 Å", "Co1": "8 Hf (2 at 2.50, 4 at 2.65 and 2 at 2.85 Å), 1 Co at 2.65 Å and 1 Ir at 2.94 Å", "Co2": "8 Hf (2 at 2.46, 4 at 2.64 and 2 at 2.87 Å) and 1 Co at 2.46 Å", "Ir1": "12 Hf (4 at 2.94, 4 at 2.98 and 4 at 3.20 Å) [icosahedron]", "Ir2": "8 Hf (4 at 2.71 and 4 at 2.95 Å) and 2 Co at 2.94 Å"}, "lowest_mixture_of_other_formulas": [{"formula": "HfCo", "space_group": "Pm-3m", "share_of_atoms": 0.444, "formation_energy_eV_per_atom": -0.412, "structure_is_from": "the Materials Project"}, {"formula": "Hf2Ir", "space_group": "Pnma", "share_of_atoms": 0.333, "formation_energy_eV_per_atom": -0.812, "structure_is_from": "OQMD"}, {"formula": "Hf", "share_of_atoms": 0.222}], "energy_above_that_mixture_meV_per_atom": 55}, "notes_on_the_results": {"notes": ["No lower state came from starting with parallel or opposed spins."]}, "run_times": {"relaxation_and_ground_state": ["The learned potential PET-OMat, first guess at the structure, which DFT may not use (18 atoms): 11 s on 4 vCPUs (AMD EPYC).", "Our DFT code, r²SCAN single point (18 atoms, 3×3×3 k-mesh, spin-polarised): 63 s on 4 vCPUs (Intel Xeon).", "Our DFT code, r²SCAN single point, 16 runs: from 15 s (18 atoms, 192 k-points, light settings) to 4.0 min (36 atoms, 96 k-points, spin-polarised, light settings) on 16 vCPUs, summing to 22 min.", "Our DFT code, r²SCAN relaxation (18 atoms, 5×5×5 k-mesh, 6 steps): 31 s on 16 vCPUs (Intel Xeon).", "Our DFT code, r²SCAN single point with band energies (18 atoms, 192 k-points, bands at 153 k-points): 55 s on 16 vCPUs (Intel Xeon).", "Our DFT code, r²SCAN single point with density of states (18 atoms, 4×4×4 k-mesh, 8×8×8 k-mesh for the density of states): 28 s on 16 vCPUs (Intel Xeon).", "Our DFT code, r²SCAN+SOC single point with density of states (18 atoms, 4×4×4 k-mesh, 8×8×8 k-mesh for the density of states): 99 s on 16 vCPUs (Intel Xeon).", "Together these used 7.0 vCPU-hours."]}}